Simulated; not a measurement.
{"formula": "Zn2Mn3O8", "space_group": "C2/m", "property": "lattice thermal conductivity", "of": {"temperature_K": 600}, "method": {"name": "the phonons' Boltzmann equation with three-phonon, four-phonon and isotope scattering but none by spins, and wave-like tunnelling between branches, on forces from r²SCAN+U", "program": "The DFT code, phono3py 4.13 and FourPhonon 1.3, with our own scripts for the force constants", "known_error": "In our test of r²SCAN near 300 K on 44 crystals that are bonded in three dimensions, it lay typically 13% above single crystals' measured values and 50% above polycrystals', and one in ten was off by a factor of 2. None of those was a metal or a magnet, or held hydrogen."}, "notes": ["The crystal is taken as perfectly ordered, and any mixing of its elements on one kind of site, as in a solid solution, would usually lower the conductivity, and greatly if their masses differ widely.", "The conductivity is a mean over directions, for the perfect lattice as it is at 0 K, whether or not that survives to this temperature.", "The force constants were fitted to the forces in 108 randomly displaced supercells, with Born charges found by perturbation theory with PBEsol+U, on the crystal as relaxed in that, with a U of 3.9 eV on Mn.", "The forces are those of the ferromagnetic state that was calculated, at 0 K. Heat that the spins carry is left out, and so is their scattering of phonons. That scattering would lower the lattice's part, above all where the spins are disordered. In our test at 300 K, MnF₂, MnO and MnTe, and NiO and Fe₂O₃ with a U, came out at 0.7 to 1.4 times their measured conductivities, but Cr₂O₃ at 3.4 times.", "The strongest bonds set the cubic forces' share, which says little of a loosely held atom.", "The carriers' medians are weighted by the heat that each mode carries, and that of the free path needn't be the product of the other two. These medians follow whichever modes still carry the heat, so more scattering can raise them.", "Branches are counted from the lowest at each wavevector.", "The phonons' mesh has 630 wavevectors, and a listed mode's share of the heat is that of all its equivalent wavevectors together. The modes nearest Γ also stand for the longer waves that the mesh misses, so their shares, and those of the lowest frequencies, depend on the mesh.", "Tunnelling between branches is in the conductivity, and is left out of the shares of the heat and of the medians.", "An element's sites are numbered in the order in which the structure lists them.", "The heat capacity and the diffusivity too are the vibrations' alone.", "Wavevectors q are in the reciprocal axes of the conventional cell.", "The remaining notes are on the crystal's structure and ground state.", "In our tests on oxides, the gap in r²SCAN with a U missed measured ones by 0.5 eV on average, and was about as often too wide as too narrow.", "r²SCAN+U can choose the wrong magnetic order, or give one to a crystal that really has none."], "caution": "The crystal's structure or ground state is in some doubt; see the notes after the results.", "structure": {"cell": {"a": 9.71, "b": 5.685, "c": 4.921, "beta": 101.6}, "sites": [["Zn", "4i", 0.2929, 0, 0.9021], ["Mn", "2a", 0, 0, 0], ["Mn", "4h", 0, 0.2551, 0.5], ["O", "4i", 0.1007, 0, 0.3684], ["O", "4i", 0.3943, 0, 0.6003], ["O", "8j", 0.115, 0.227, 0.865]], "relaxed_in": "r²SCAN+U (U = 1.7 eV on Mn)", "starting_structure": "a calculated one from the Open Quantum Materials Database"}, "values": {"conductivity_W_per_m_K": 6.2, "conductivity_by_axis_W_per_m_K": {"a": 4.7, "b": 6.1, "c": 7.8}, "isotopically_pure_conductivity_W_per_m_K": 6.2, "conductivity_in_100_nm_grains_W_per_m_K": 4.4, "conductivity_by_axis_within_one_100_nm_grain_W_per_m_K": {"a": 2.9, "b": 4.7, "c": 5.5}, "frequency_below_which_heat_is_carried_in_100_nm_grains_cm-1": {"50%": 87, "90%": 330}, "percent_of_heat_by_the_lowest_three_branches_in_100_nm_grains": 72, "lattice_thermal_diffusivity_mm2_per_s": 1.7, "isochoric_heat_capacity_MJ_per_m3_K": 3.7, "heat_carriers": {"median_free_path_nm": 31, "median_speed_km_per_s": 4.1, "median_lifetime_ps": 6.6, "percent_of_heat_capacity_that_carries_half_the_heat": 0.45}, "frequency_below_which_heat_is_carried_cm-1": {"50%": 70, "90%": 272}, "percent_of_heat_by_frequency_cm-1": {"0 to 50": 26, "50 to 100": 47, "100 to 150": 10, "150 to 200": 3, "200 to 250": 3, "250 to 300": 3, "300 to 350": 2, "350 to 400": 1, "over 400": 5}, "percent_of_heat_by_branch": {"1": 25, "2": 35, "3": 21, "4": 1, "5": 1, "6": 1, "7 to 39": 16}, "modes_that_carry_the_most_heat": [{"branch": 1, "at": "q = (0, 0, 1/9)", "equivalent_wavevectors": 2, "frequency_cm-1": 24, "speed_km_per_s": 4.2, "lifetime_ps": 67, "percent_of_heat": 3.7}, {"branch": 2, "at": "q = (1/5, 0, 0)", "equivalent_wavevectors": 2, "frequency_cm-1": 18, "speed_km_per_s": 3.1, "lifetime_ps": 130, "percent_of_heat": 3.5}, {"branch": 3, "at": "q = (0, 0, 1/9)", "equivalent_wavevectors": 2, "frequency_cm-1": 58, "speed_km_per_s": 7.4, "lifetime_ps": 19, "percent_of_heat": 3.4}, {"branch": 3, "at": "q = (0, 1/7, 0)", "equivalent_wavevectors": 2, "frequency_cm-1": 66, "speed_km_per_s": 7.4, "lifetime_ps": 15, "percent_of_heat": 3.0}, {"branch": 3, "at": "q = (1/5, 0, 0)", "equivalent_wavevectors": 2, "frequency_cm-1": 48, "speed_km_per_s": 6.7, "lifetime_ps": 24, "percent_of_heat": 3.0}, {"branch": 2, "at": "q = (0, 1/7, 1/9)", "equivalent_wavevectors": 4, "frequency_cm-1": 50, "speed_km_per_s": 4.2, "lifetime_ps": 24, "percent_of_heat": 2.5}, {"branch": 2, "at": "q = (1/5, 0, −1/9)", "equivalent_wavevectors": 2, "frequency_cm-1": 33, "speed_km_per_s": 4.1, "lifetime_ps": 48, "percent_of_heat": 2.4}, {"branch": 3, "at": "q = (1/5, 0, −1/9)", "equivalent_wavevectors": 2, "frequency_cm-1": 65, "speed_km_per_s": 7.1, "lifetime_ps": 14, "percent_of_heat": 2.1}], "heat_capacity_weighted_anharmonic_linewidth_percent_of_frequency": 3.2, "cubic_forces_at_classical_thermal_displacements_percent_of_harmonic": 20, "four_phonon_percent_of_heat_carrying_phonons_scattering": 13, "tunnelling_percent_of_conductivity": 10}, "ground_state": {"method": "r²SCAN+U", "program": "dft", "energy_above_hull_meV_per_atom": 10, "magnetic_order": "ferromagnetic", "kind_of_order_is_decided_in_this_method": false}, "notes_on_the_results": {"notes": ["The conductivity would be 14% higher without four-phonon scattering, and unchanged in the relaxation-time approximation.", "Our own correction for the longest sound waves, which phono3py's mesh samples poorly, gives 14% of the conductivity.", "The grains' walls are taken to scatter every phonon. The conductivity in grains includes 0.63 W/(m K) of tunnelling, which was calculated again with the walls' scattering added to the modes' widths. The values by axis within one grain include tunnelling.", "Tunnelling isn't calculated again for the mean values without four-phonon scattering and with one isotope of each element, but is held at 0.62 W/(m K).", "By the fitted force constants, the lowest optical mode at Γ is 134 cm⁻¹, with 98% of its kinetic energy on Zn; and the lowest mode of the waves that double the cell, at the zone-boundary point q = (1, 0, 0), is 46 cm⁻¹, moving the atoms mostly along b, with 56% of its kinetic energy on Mn (37% on Mn2 and 18% on Mn1) and 38% on O (17% on O3 and 11% on O2). A mode can be low because its atoms are heavy, so these shares needn't show which atom is held most loosely.", "A separate calculation of its harmonic spectrum, by frozen waves, found no imaginary mode at its own wavevectors.", "The remaining notes are on the crystal's structure and ground state.", "The crystal lies 10 meV per atom above another structure of this formula, one built by analogy with a form of Co₂Mn₃O₈, in space group Pmn2_1.", "The magnetic order is undecided, since the lowest states are too close to rank with confidence.", "The gap depends on the order: in r²SCAN+U and on the same k-points, another state, with opposed spins and no net moment, has a gap that is 0.11 eV wider."]}, "run_times": {"this_property": ["Drawing of randomly displaced supercells: 2 s on 4 vCPUs (AMD EPYC).", "r²SCAN+U single point, 112 runs (spin-polarised): from 12 s (39 atoms, 16 k-points) to 41 s (65 atoms, 16 k-points) on 16 vCPUs (AMD EPYC), summing to 42 min.", "PBEsol+U single point, 2 runs (13 atoms, spin-polarised): 12 s (64 k-points) and 25 s (288 k-points) on 4 vCPUs (AMD EPYC).", "PBEsol+U relaxation (13 atoms, 64 k-points, spin-polarised, 5 steps): 13 s on 4 vCPUs (AMD EPYC).", "PBEsol+U single point with band energies, 3 runs (13 atoms, 288 k-points, spin-polarised): from 10 s (bands at 51 k-points) to 19 s (bands at 142 k-points) on 16 vCPUs (AMD EPYC), summing to 39 s.", "PBEsol+U DFPT permittivity and Born charges with their ground state (13 atoms, 180 k-points, further k-points of its own for the field's response, spin-polarised): 42 s on 16 vCPUs (AMD EPYC).", "phono3py and FourPhonon, phonon Boltzmann transport with three-phonon scattering and randomly sampled four-phonon processes, after a fit of force constants to given forces (13 atoms, 630 three-phonon q-points): 6.5 min on 16 vCPUs (Intel Xeon).", "Together these used 13 vCPU-hours."]}}